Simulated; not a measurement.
{"formula": "Cu10Te4S13", "space_group": "Cm", "property": "point defect", "of": {"defect": "Sb on Te's site", "site": ["Te", "2a", 0.2112, 0, 0.5283]}, "method": {"name": "HSE06 supercell at one k-point, with the atoms held where r²SCAN left them after a search in PBEsol, and corrected for its size", "program": "VASP 6.6.1, with our DFT code for the band gap and the permittivities, our DFT code for the step to the valence-band top, and pydefect 0.10.1 for the correction", "known_error": "Twenty donors' levels were 0.13 eV from measured ones on average, but the eight deeper than 0.1 eV were 0.3 off and the worst 1.2. Any check of this hybrid's levels against measurement, here or in the notes, used r²SCAN's step from the supercell's highest filled level to the valence-band top. None was repeated with the hybrid's own step, which is used here. That step is calculated in our DFT code, and is taken to be the same in VASP."}, "notes": ["Only the nearest neighbours are listed, so longer bonds may be left out.", "A shallow level's depth isn't the hybrid's own, since the model takes its mass and permittivity from the study in r²SCAN.", "The remaining notes are on the crystal's structure and ground state.", "r²SCAN puts Cu's and Ag's filled d levels too high, so such a compound's gap is typically 0.6 to 1.1 eV too narrow, and can close."], "structure": {"cell": {"a": 10.142, "b": 14.619, "c": 8.914, "beta": 124.49}, "sites": [["Cu", "2a", 0, 0, 0], ["Cu", "2a", 0.4311, 0, 0.9897], ["Cu", "4b", 0.0952, 0.3742, 0.7456], ["Cu", "4b", 0.2147, 0.2545, 0.4976], ["Cu", "4b", 0.3305, 0.1098, 0.2265], ["Cu", "4b", 0.3356, 0.3747, 0.2451], ["Te", "2a", 0.2112, 0, 0.5283], ["Te", "2a", 0.6991, 0, 0.4696], ["Te", "4b", 0.4698, 0.2646, 0.9831], ["S", "2a", 0.2286, 0, 0.02], ["S", "2a", 0.7419, 0, 0.7711], ["S", "2a", 0.9631, 0, 0.2229], ["S", "4b", 0.0781, 0.3867, 0.9921], ["S", "4b", 0.1995, 0.2363, 0.7438], ["S", "4b", 0.3419, 0.1263, 0.4807], ["S", "4b", 0.3693, 0.3747, 0.5203], ["S", "4b", 0.453, 0.2401, 0.2453]], "relaxed_in": "r²SCAN", "starting_structure": "a calculated one from the Open Quantum Materials Database"}, "values": {"host_band_gap_eV": 1.25, "stable_charges": [0, -1], "transition_levels": [{"charges": "0/-1", "above_valence_band_eV": 0.07, "below_conduction_band_eV": 1.18, "kind": "shallow acceptor"}]}, "ground_state": {"method": "r²SCAN", "program": "our DFT code", "energy_above_hull_meV_per_atom": 19, "magnetic_order": "none"}, "notes_on_the_results": {"notes": ["Charges from +1 to −1 were calculated, in a supercell of 54 atoms whose images lie 10.1 Å apart. There, at one mean-value k-point, away from Γ, VASP relaxed eleven defect structures with PBEsol, and then, with r²SCAN, the best at each charge that the defect held. A relaxation stops, often at its first step in the second functional, once it is predicted to gain under 4 meV more in the first or 8 meV in the second, and that gain is counted. One that runs out of steps may have up to 50 meV left. The size correction (after Kumagai and Oba) uses a static permittivity of 12.5 to 13.7 by axis. Of three sites it is on the one that is lowest at a charge of −1, by 0.08 and 0.13 eV in PBEsol. Its other charges were started only there, and on another site its levels may differ.", "VASP then ran HSE06 on three of the defect's structures and on the perfect cell, with the atoms held. Those are the states that were stable in r²SCAN or might become so, and the hybrid hasn't tested any other charge. The valence-band top is the perfect cell's highest level, moved by HSE06's own step from its k-point to the true top, and the gap of 1.2 eV is HSE06's by our DFT code. These values leave out spin–orbit coupling, which narrows the ground state's gap by 0.02 eV. The step from the perfect cell's highest filled level to the valence-band top is 0.29 eV, by two HSE06 runs in our DFT code on r²SCAN's structures: the perfect supercell at its one k-point, and the crystal's own cell on a k-mesh. Having only one k-point shifts that level, usually downwards through the exact exchange, and counting the step from it cancels that error.", "As the Fermi level rises through the gap, the defect's charge goes from 0 to −1. (0/−1) is shallow: no deeper state of its hole was found, and a hydrogen-like model with a calculated band mass of 0.87 free-electron masses binds it by roughly 0.067 eV. No positive state was found to be stable in the gap (though the crossing (+1/−1) lies only 0.20 eV inside the valence band).", "Counting from the valence-band top, the study from r²SCAN's energies, in the same gap, has (0/−1) shallow, about 0.067 eV from the valence-band top by a hydrogen-like model.", "At a charge of −1, it has 3 S at 2.46 Å, where Te had 3 S at 2.45 Å."]}, "run_times": {"this_property": ["Our DFT code, HSE06 single point with band energies (27 atoms, 3×3×3 k-mesh, bands at 5 k-points): 6.3 min on 32 vCPUs (AMD EPYC).", "Our DFT code, r²SCAN single point with band energies (27 atoms, 32 k-points, bands at 4 k-points): 13 s on 16 vCPUs (AMD EPYC).", "Our DFT code, r²SCAN DFPT Γ-point phonons, permittivity and Born charges with their ground state (27 atoms, 45 k-points, 135-point k-mesh for the density and further k-points of its own for the field's response): 14 min on 16 vCPUs (AMD EPYC).", "pydefect, finite-size charge corrections, 12 runs: 2 to 3 s each on 4 vCPUs (AMD EPYC), summing to 26 s.", "Our DFT code, HSE06 single point of the perfect supercell for the step to the valence-band top (54 atoms, 1 k-point): 37 s on 16 vCPUs (Intel Xeon).", "Our DFT code, HSE06 single point with band edges for the step to the valence-band top (27 atoms, 64 k-points): 2.9 min on 16 vCPUs (Intel Xeon).", "Its runs, timed or not, include those on the perfect crystal, and the semilocal search for the defect's structures."]}}